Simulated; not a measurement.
{"formula": "Sc2Ir3Si", "space_group": "P6_3/mmc", "property": "Mössbauer parameters", "of": {"nucleus": "193Ir"}, "method": {"name": "r²SCAN", "program": "dft", "known_error": "These runs use's own PAW data, which differ from the ground state's."}, "notes": ["Spin–orbit coupling is left out, which can move the gradients at and beside Ir. In our tests it moved some heavy elements' by next to nothing, and Bi's in Bi₂Se₃ by over half."], "values": {"sites": {"Ir": {"isomer_shift_mm_per_s": 0.71, "quadrupole_splitting_mm_per_s": -4.45, "Vzz_1e21_V_per_m2": -26.3, "asymmetry": 0.79, "Vzz_axis": "at right angles to c"}}}, "structure": {"cell": {"a": 5.382, "c": 7.583}, "sites": [["Sc", "4f", "1/3", "2/3", 0.0612], ["Ir", "6h", 0.8304, 0.6608, 0.25], ["Si", "2a", 0, 0, 0]], "relaxed_in": "r²SCAN", "starting_structure": "a guess, made by putting other elements into another crystal's structure, and relaxing or resizing it with learned potentials"}, "ground_state": {"method": "r²SCAN", "program": "dft", "energy_above_hull_meV_per_atom": 17, "magnetic_order": "none"}, "notes_on_the_results": {"notes": ["The parameters are for atoms at rest. Velocities are for the γ ray of 73 keV. The splitting has the sign of eQVzz, for the ground level's tabulated quadrupole moment Q of +751 mb (Stone, IAEA, INDC(NDS)-0833, 2021).", "By Löwdin's projections in the DFT code, Ir's d orbitals hold 8.08 electrons, and dxy + dx²−y² − (dxz + dyz)/2 − dz² is +0.17, with z along the axis of Vzz. These counts move charge from anions to cations, so they compare only between sites with like neighbours, and to about 0.03 electron. A positive imbalance makes Vzz more positive, but uneven p orbitals, which aren't counted, often outweigh it.", "The isomer shift is against Ir metal, from the density at the nucleus by a straight line that is fitted to the measured shifts of 7 sites. So few sites make the known error itself unsure, and five of them are complex ions, which we calculated in salts of our own choice."]}, "run_times": {"this_property": ["r²SCAN single point with electric field gradients (12 atoms, 1,296 k-points): 99 s on 4 vCPUs (Intel Xeon).", "r²SCAN single point with electric field gradients on a coarser k-mesh as a check (12 atoms, 567 k-points): 12 s on 4 vCPUs (Intel Xeon).", "r²SCAN single point (12 atoms, 567 k-points): 19 s on 4 vCPUs (AMD EPYC).", "Together these used 8.7 vCPU-minutes."]}}